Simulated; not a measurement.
{"formula": "InGeTe3", "space_group": "P-31m", "property": "point defect", "of": {"defect": "Br on Te's site"}, "method": {"name": "r²SCAN+rVV10 supercell at one k-point, searched from several starting structures in PBEsol, corrected for its size, and set against HSE06's band edges", "program": "VASP 6.6.1, with our DFT code for the band edges and the permittivity, and pydefect 0.10.1 for the correction", "known_error": "Twenty donors' levels were 0.15 eV from measured ones on average, but the seven deeper than 0.1 eV were 0.4 off and the worst 1.4; formation energies were 0.5 eV off for Schottky and Frenkel pairs, nearly all in halides, and a like calculation of neutral oxygen vacancies was 0.8 eV off."}, "notes": ["Charges from +1 to −1 were calculated, in a supercell of 50 atoms whose images lie 10.2 Å apart. There, at one mean-value k-point, away from Γ, VASP relaxed twelve defect structures with PBEsol, and then, with r²SCAN+rVV10, the best at each charge that the defect held. A relaxation stops, often at its first step in the second functional, once it is predicted to gain under 4 meV more in the first or 8 meV in the second, and that gain is counted. One that runs out of steps may have up to 50 meV left. The size correction (after Kumagai and Oba) uses a static permittivity of 10 to 22 by axis.", "The remaining notes are on the crystal's structure and ground state.", "Without spin–orbit coupling, a narrow gap in r²SCAN+rVV10 of a compound of Sb, Te, Hg or Tl can be too wide as well as too narrow.", "With spin–orbit coupling a gap in r²SCAN+rVV10 is usually too narrow, so it needn't be nearer the real one than the gap without."], "caution": "Some of these results are doubtful; see the notes after them.", "values": {"host_band_gap_eV": 1.05, "stable_charges": [1, -1], "further_charges_may_be_stable": true, "transition_levels": [{"charges": "+1/-1", "above_valence_band_eV": 0.94, "below_conduction_band_eV": 0.11}], "formation_energy_with_fermi_level_at_valence_band_top_eV": {"+1": -0.17, "-1": 1.71}, "formation_energy_with_fermi_level_in_mid_gap_eV": 0.35, "growth_for_these_energies": {"favours_the_defect": "most", "chemical_potentials_from_elements_at_0_K_eV": {"Br": -1.08, "Te": -0.19}, "in_equilibrium_with": ["Br₂ gas at 1000 K and 1 bar", "elemental Ge", "solid In₂Te₃ from our own calculations"]}}, "structure": {"cell": {"a": 7.145, "c": 7.215}, "sites": [["In", "2c", "1/3", "2/3", 0], ["Ge", "2e", 0, 0, 0.1667], ["Te", "6k", 0.3468, 0, 0.2639]], "relaxed_in": "r²SCAN+rVV10", "starting_structure": "a calculated one, made by putting other elements into a structure from the Materials Project or the Crystallography Open Database and relaxing it with the learned potential PET-OMat"}, "ground_state": {"method": "r²SCAN+rVV10", "program": "our DFT code", "energy_above_hull_meV_per_atom": 0, "magnetic_order": "none"}, "notes_on_the_results": {"notes": ["Aligned by the mean electrostatic potential, HSE06's valence-band top lies 0.18 eV below r²SCAN+rVV10's, and its conduction-band bottom 0.14 eV above r²SCAN+rVV10's, whose gap is 0.73 eV with the supercell's settings. These values leave out spin–orbit coupling, which narrows the ground state's gap by 0.24 eV. Unless it is said below, a deep level stays put while those edges move, so its depth changes by that edge's shift.", "The level (+1/−1) takes more than one electron at once, but there the charge 0 lies 0.10 eV higher by a hydrogen-like estimate, so near that a negative U isn't shown.", "At a charge of +1, it has 1 Ge at 2.42 Å, where Te had 1 Ge at 2.58 Å and 2 In at 3.01 Å (of which 2 In are now 3.39 Å away), and lies 0.3 Å off the site. At a charge of −1, it has 2 In at 2.84 to 2.89 Å and 1 Ge at 2.96 Å, where Te had 1 Ge at 2.58 Å and 2 In at 3.01 Å, and lies 0.6 Å off the site, and 2 Ge atoms have moved 0.8 to 0.9 Å off their sites.", "Br₂ is taken as no richer than at 1000 K and 1 bar, and all else is at 0 K. With the Fermi level less than 0.17 eV above the valence-band top its energy is below zero, so it would form until it had pushed the Fermi level back.", "The level (+1/−1) lies so near the conduction-band bottom that the charge −1 may not be stable. Only the nearest neighbours are listed, so longer bonds may be left out."]}, "run_times": {"this_property": ["Our DFT code, r²SCAN single point, 2 runs (10 atoms): 10 s (4×4×4 k-mesh) and 15 s (150 k-points) on 4 vCPUs (AMD EPYC).", "Our DFT code, r²SCAN single point with band energies (10 atoms, 81 k-points, bands at 65 k-points): 20 s on 16 vCPUs (Intel Xeon).", "Our DFT code, r²SCAN single point with band energies, 4 runs (10 atoms): from 11 s (4×4×4 k-mesh, bands at 4 k-points) to 24 s (81 k-points, bands at 54 k-points) on 4 vCPUs (AMD EPYC), summing to 68 s.", "Our DFT code, HSE06 single point with band energies (10 atoms, 4×4×4 k-mesh, bands at 5 k-points): 2.1 min on 16 vCPUs (AMD EPYC).", "Our DFT code, r²SCAN DFPT Γ-point phonons, permittivity and Born charges with their ground state (10 atoms, 81 k-points, further k-points of its own for the field's response): 75 s on 16 vCPUs (AMD EPYC).", "pydefect, finite-size charge corrections, 11 runs: 2 to 3 s each on 4 vCPUs, summing to 23 s.", "Its runs, timed or not, include those on the perfect crystal, and any on an element, but not those behind its hull of competing phases."]}}